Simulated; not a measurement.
{"formula": "Pd2S3", "space_group": "Pmmn", "property": "Bader charges", "method": {"name": "r²SCAN+rVV10, with Bader's analysis of the density", "program": "our DFT code", "known_error": "In our tests on over 100 crystals, our DFT code's and VASP's mean charges of an element differed by 0.01 e in the median, and by about 0.3 e at most, in perchlorates, where our DFT code's match a calculation with all the electrons."}, "notes": ["Sites are numbered by element in the order of the structure's list, and are given only where an element's atoms differ by 0.05 e or more.", "A Bader charge is not an oxidation state: in a salt it's usually smaller, and in an alloy it also counts how the atoms share the space.", "Our own script averages the atoms' charges, and gives any maximum of the density on a bond between two like atoms of a non-metal or metalloid to those atoms."], "caution": "The crystal's structure or ground state is in some doubt; see the notes after the results.", "values": {"mean_charges_e": {"Pd": 0.34, "S": -0.23}, "charges_of_unlike_sites_e": {"S1": -0.39, "S2": -0.14}, "mean_basin_volumes_Å3": {"Pd": 17.0, "S": 23.4}}, "structure": {"origin_choice": 2, "cell": {"a": 5.713, "b": 5.791, "c": 6.409}, "sites": [["Pd", "4c", 0, 0, 0], ["S", "2a", 0.25, 0.25, 0.2001], ["S", "4e", 0.25, 0.0701, 0.7194]], "relaxed_in": "r²SCAN+rVV10", "starting_structure": "a calculated one from the Open Quantum Materials Database"}, "ground_state": {"method": "r²SCAN+rVV10", "program": "our DFT code", "energy_above_hull_meV_per_atom": 85, "magnetic_order": "none"}, "notes_on_the_results": {"notes": ["The remaining notes are on the crystal's structure and ground state.", "In r²SCAN+rVV10, a gap as narrow as this crystal's is often half the real one, or less."]}, "run_times": {"this_property": ["Our DFT code, r²SCAN+rVV10 single point with Bader charges (10 atoms, 200 k-points): 21 s on 4 vCPUs (AMD EPYC)."]}}